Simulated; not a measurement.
{"formula": "BaPdF4", "space_group": "I4/mcm", "property": "surface energy and band edges", "of": {"face": "(1 1 2)", "termination": "F, with 2 F at 0.57 Å beneath it as cut"}, "method": {"name": "r²SCAN on a slab, with HSE06 for the band edges that are marked so", "program": "dft", "known_error": "In our tests on ten faces, ionisation energies were on average 0.4 eV off in HSE06 and 0.8 in r²SCAN, and up to 1.1 and 1.7 too low (MgO), and seven faces' affinities 0.3 and 0.4 eV off on average, and up to 0.9 and 1.2; the surface energy is untested."}, "notes": ["The band edges are the crystal's own, and leave out the face's states in the gap.", "The cut breaks 6.6 Ba–F (2.67 Å) and 3.3 Pd–F (1.98 Å) bonds per nm², for the two new faces together.", "The slab is bare and stoichiometric. A learned potential (PET-OMat) chose its cut and starting positions, from which r²SCAN relaxed it, with its middle held. A reconstruction may have been missed.", "The remaining notes are on the crystal's structure and ground state.", "In our tests on compounds of Rh, Ir, Pd, Pt or Au with oxygen or a halogen, the gap in r²SCAN was typically 30 to 50% narrower than HSE06's, which may itself be too wide."], "structure": {"cell": {"a": 6.181, "c": 10.881}, "sites": [["Ba", "4a", 0, 0, 0.25], ["Pd", "4d", 0, 0.5, 0], ["F", "16l", 0.1611, 0.6611, 0.128]], "relaxed_in": "r²SCAN", "starting_structure": "a calculated one from the Materials Project", "slab": {"atoms": 72, "thickness_A": 20.4, "surface_cell": {"a": 6.98, "b": 8.74, "gamma": 90.0}}}, "values": {"surface_energy_J_per_m2": 0.67, "ionisation_energy_eV": 6.04, "electron_affinity_eV": 4.15, "ionisation_energy_hse06_eV": 7.07, "electron_affinity_hse06_eV": 3.29, "gap_at_face_eV": 0.21, "filled_surface_states_above_valence_top_eV": 0.32, "empty_surface_states_below_conduction_bottom_eV": 1.37, "tensile_surface_stress_averaged_over_directions_N_per_m": 0.6, "outer_atoms_move_out_from_slab_middle_A": {"F": -0.18}}, "ground_state": {"method": "r²SCAN", "program": "dft", "energy_above_hull_meV_per_atom": 0, "magnetic_order": "none"}, "notes_on_the_results": {"notes": ["Another cut of this face gives 0.57 J/m²."]}, "run_times": {"this_property": ["The learned potential PET-OMat, first guess at the structure, which DFT may not use (12 atoms): 11 s on 4 vCPUs (AMD EPYC).", "The learned potential PET-OMat, screening and relaxations of candidate slabs, 3 runs (at most 128 atoms): from 1.7 min (1 face) to 12 min (12 faces) on 16 vCPUs (AMD EPYC), summing to 16 min.", "r²SCAN relaxation in a fixed cell, 8 runs (cell with vacuum): from 14 s (24 atoms, 9 k-points, 4 steps) to 80 s (72 atoms, 12 k-points, 6 steps) on 16 vCPUs (AMD EPYC), summing to 5.7 min.", "r²SCAN single point, 9 runs: from 11 s (12 atoms, 64 k-points) to 53 s (48 atoms, 4 k-points, cell with vacuum) on 4 vCPUs (AMD EPYC), summing to 4.7 min.", "r²SCAN single point, 7 runs (cell with vacuum): from 15 s (48 atoms, 6 k-points) to 53 s (72 atoms, 20 k-points) on 16 vCPUs (AMD EPYC), summing to 3.5 min.", "r²SCAN single point with band energies, 4 runs (cell with vacuum): from 28 s (36 atoms, 16 k-points, bands at 10 k-points) to 79 s (72 atoms, 20 k-points, bands at 16 k-points) on 16 vCPUs (AMD EPYC), summing to 4.0 min.", "r²SCAN single point with band energies, 2 runs (12 atoms, bands at 1 k-point): 8 s (32 k-points) and 12 s (75 k-points) on 4 vCPUs (AMD EPYC).", "HSE06 single point with band energies (12 atoms, 75 k-points, bands at 3 k-points): 25 s on 16 vCPUs (AMD EPYC).", "HSE06 single point, 4 runs (cell with vacuum): from 2.0 min (24 atoms, 4 k-points) to 39 min (48 atoms, 6 k-points) on 16 vCPUs (AMD EPYC), summing to 90 min.", "Together these used 32 vCPU-hours.", "These runs were for 4 cuts of its faces together."]}}